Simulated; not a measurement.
{"formula": "Cs4Sn3Br10", "space_group": "I4/mmm", "property": "spin–orbit splittings at the band edges", "method": {"name": "r²SCAN with spin–orbit coupling", "program": "dft", "known_error": "In our tests on 11 semiconductors with no atom heavier than tellurium, r²SCAN's split-off energies were typically 5% under the measured ones (in Carrier and Wei, arXiv:cond-mat/0403409), while its gaps are usually too narrow, and its spin splittings have had only one test against measurement (Sakano et al., arXiv:1205.3005)."}, "notes": ["The bands, and so the gap, were made self-consistent with spin–orbit coupling, with no atom moved.", "The crystal has an inversion, which with time reversal keeps every level twofold, so no band's spins are split.", "Coordinates of k are in the reciprocal axes of the conventional cell.", "The remaining notes are on the crystal's structure and ground state.", "With spin–orbit coupling a gap in r²SCAN+rVV10 is usually too narrow, so it needn't be nearer the real one than the gap without."], "caution": "The crystal's structure or ground state is in some doubt; see the notes after the results.", "structure": {"cell": {"a": 5.769, "c": 40.776}, "sites": [["Cs", "4e", 0, 0, 0.3008], ["Cs", "4e", 0, 0, 0.4317], ["Sn", "2a", 0, 0, 0], ["Sn", "4e", 0, 0, 0.1432], ["Br", "4c", 0, 0.5, 0], ["Br", "4e", 0, 0, 0.0709], ["Br", "4e", 0, 0, 0.2138], ["Br", "8g", 0, 0.5, 0.1396]], "relaxed_in": "r²SCAN+rVV10", "starting_structure": "a calculated one from the Alexandria database"}, "values": {"r²SCAN_gap_without_the_coupling_eV": 0.89, "r²SCAN_gap_with_the_coupling_eV": 0.66, "valence_top_at": "zone-boundary point k = (0.5, 0.5, 0)", "conduction_bottom_at": "zone-boundary point k = (0.5, 0.5, 0)", "valence_spin_splitting_meV": 0, "valence_spin_splitting_coefficient_α_eV_Å": 0, "conduction_spin_splitting_meV": 0, "conduction_spin_splitting_coefficient_α_eV_Å": 0}, "ground_state": {"method": "r²SCAN+rVV10", "program": "dft", "energy_above_hull_meV_per_atom": 7, "magnetic_order": "none"}, "notes_on_the_results": {"notes": ["Without the coupling, neither edge is a threefold level that lies clear of the other bands, so no split-off energy is given.", "The remaining notes are on the crystal's structure and ground state.", "At its size, the gap in r²SCAN+rVV10 is typically 20 to 40% too narrow, by our tests, and can be under half the real one."]}, "run_times": {"this_property": ["r²SCAN single point, 2 runs (17 atoms): 14 s (25 k-points) and 27 s (81 k-points) on 4 vCPUs (Intel Xeon).", "r²SCAN single point with band energies, 2 runs (17 atoms, 25 k-points): 9 s (bands at 19 k-points) and 1.7 min (bands at 35 k-points) on 16 vCPUs (Intel Xeon).", "r²SCAN+SOC single point with band energies (17 atoms, 25 k-points, with a search for the band edges over many further k-points): 14 s on 16 vCPUs (AMD EPYC).", "Together these used 36 vCPU-minutes."]}}